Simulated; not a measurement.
{"formula": "La6Au3N2", "space_group": "I4/mmm", "property": "plasma frequency and Fermi velocity", "method": {"name": "r²SCAN", "program": "The DFT code and BoltzTraP2 26.3.1", "known_error": "In our tests on 28 metals, its plasma frequencies missed the measured ones by 13% in the median and were mostly too high, most of all in the magnets Fe and FeSn, at 1.7 and 2.6 times the measured."}, "notes": ["BoltzTraP2 interpolated the bands from 3553 irreducible k-points. The sums over the Fermi surface are at 300 K, without spin–orbit coupling. The plasma frequency is Drude's, unscreened. All electrons are taken to have one mean free path λ, which isn't calculated. Correlations that make electrons heavier are left out."], "values": {"plasma_frequency_eV": 3.03, "rms_fermi_velocity_1e5_m_per_s": 3.0, "resistivity_times_mean_free_path_1e-16_ohm_m2": 18.3, "lowest_plasma_frequency_eV": 0.91, "highest_plasma_frequency_eV": 3.66, "resistivity_times_mean_free_path_along_best_axis_1e-16_ohm_m2": 12.8, "resistivity_times_mean_free_path_along_worst_axis_1e-16_ohm_m2": 140}, "structure": {"cell": {"a": 4.943, "c": 24.357}, "sites": [["La", "4e", 0, 0, 0.299], ["La", "8g", 0, 0.5, 0.0841], ["Au", "2a", 0, 0, 0], ["Au", "4e", 0, 0, 0.1726], ["N", "4e", 0, 0, 0.3928]], "relaxed_in": "r²SCAN", "starting_structure": "a calculated one from the Alexandria database"}, "ground_state": {"method": "r²SCAN", "program": "dft", "energy_above_hull_meV_per_atom": 87, "magnetic_order": "none"}, "notes_on_the_results": {"notes": ["The plasma frequency is 3.66 eV in the ab plane and 0.91 along c, with a root mean square of 3.03. On their own k-mesh, these sums have 1.06 states per eV and atom at the Fermi level.", "The resistivity times λ is 12.8 × 10⁻¹⁶ Ω m² in the ab plane and 140 along c, with a harmonic mean of 18.3."]}, "run_times": {"this_property": ["r²SCAN single point with band energies (11 atoms, 144 k-points, bands at 35 k-points): 32 s on 4 vCPUs (AMD EPYC).", "r²SCAN single point with band energies, 12 runs (11 atoms, 144 k-points): from 15 s (bands at 87 k-points) to 78 s (bands at 1,184 k-points) on 16 vCPUs, summing to 8.4 min.", "BoltzTraP2, band interpolation and Boltzmann transport, 5 runs (11 atoms, 7 bands): from 2 s (198 irreducible k-points) to 10 s (1,223 irreducible k-points) on 4 vCPUs (AMD EPYC), summing to 23 s.", "BoltzTraP2, band interpolation and Boltzmann transport (11 atoms, 7 bands, 3,553 irreducible k-points): 58 s on 32 vCPUs (Intel Xeon).", "Together these used 2.8 vCPU-hours."]}}